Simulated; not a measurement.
{"film": "amorphous In–Ga–Zn oxide (In:Ga:Zn = 5:1:3)", "defect": "a proton", "series": "Protons in whole cells of amorphous In–Ga–Zn oxides, from film to film", "method": "Plane-wave PAW DFT in our DFT code, at the one k-point (¼, ¼, ¼) and at the film's own fixed lattice. r²SCAN found the structures, with the middle of a smooth cutoff at 330 eV in the searches and then at 540 eV. HSE06, DD-PBE0 and HISS are single points at those structures, at 510 eV. DD-PBE0 has 1/ε∞ = 0.255 of exact exchange, by the film's calculated ε∞, and HISS is a double range-separated hybrid. An even number of electrons was relaxed without spin, and then tested for a lower magnetic state in r²SCAN, but not in the hybrids. \"HSE06, relaxed\" has each structure converged again in HSE06. The search alone was at the k-point (½, ½, ½). A site is named by the metals about its O in the perfect film. The proton was relaxed from three starts on every O, and from more on the lower ones, with no anneal of the film. The hydride was relaxed in holes throughout the cell, and again about the lowest. A minimum or a hop wasn't kept if its atoms that move over 0.5 Å are 20 or more, and form a chain across the cell, and so join their own images. A glass can relax for good when it's disturbed. So at low or limiting minima the defect was undone and the film relaxed, and any gain of over 0.05 eV was added back there, and at each minimum that is nearer to that film than to the first. That test can miss a gain, so a low site may still owe some of its depth to one. It can also find a gain that a form hadn't taken, which puts that form too high. At −1, H was also searched throughout the cell as a hydroxyl beside two electrons that metals trap, mostly by drawing two metals together as the O between them made way. That search was at (¼, ¼, ¼), and passed over any form whose undoing left the glass itself lower. Each such form has its own correction for images. It had no hops, so how fast it arises is unknown. Hops between those minima were then tried in rounds, the likeliest to carry the flow first, by nudged elastic bands or from guessed saddles, and each saddle was converged and relaxed down both sides. It gets the lesser of their gains, and lies no lower than either. A converged elastic band also joins its own ends, at its top, and a low one that failed to was run longer, with twice the images. A band can step over a narrow saddle or a gain, or pass through a minimum or a hop that spans the cell, and so may join its ends too low. The search paired only minima whose O lie within 3.5 Å in the perfect film, and tried at most two hops between two O. But the film can shift two O together, so a last stage also allowed pairs whose O lie further apart, and any hop that was guessed to be low. It tried those that were likely to lower the way across, in up to six rounds. The long-range barrier is the top of the lowest way that was found from a site to its own periodic image, over the cell's lowest site, without the zero-point energy. The diffusivity D is that of one defect in equilibrium on the whole periodic network, as the mean of three axes. The search aims at the lowest way in any direction, so D is often that of one channel, which repeats from cell to cell. Rates are from harmonic transition-state theory with quantum modes and no thermal expansion, times Skodje and Truhlar's tunnelling factor for a parabolic barrier. A prefactor is one saddle's rate divided by exp(−barrier/kT), so it includes the zero-point energy, which the barrier leaves out. Every method's rate has r²SCAN's prefactor, in which any other mode within 15 cm⁻¹ of zero counts as 15. The modes are the whole cell's, at the search's settings. A site's share of the time includes its vibrations' free energy, and a rate from the lowest site counts only for that site's share. Only the sites and saddles that matter most were converged at 540 eV, and have their own hybrids and modes. The rest keep the search's energies, moved as those moved on average, though a hybrid can reorder them by a few tenths of an eV. A linear fit of ours, of the hybrids' energies to interatomic distances, then picked any further minima of charge +1 that a hybrid might put under the lowest, and up to three of those were converged too. One was passed over if it lay in another relaxed film, or if its own or a neighbour's undoing showed a gain in r²SCAN, or by that fit one of over half its depth in a hybrid. No value is the fit's. It also picked saddles to converge, where their assumed heights made a hybrid's way across seem too low or too high. A step's free energy is never taken as lower than that of either end. Where unconverged minima more than halved D in that way, the weightiest were converged too. A missed hop would make D too low, and a missed deeper site too high. A real film also has rarer and deeper sites than one cell, and other defects that trap, so fewer defects should move more slowly there. A formation energy has the Fermi level at the same method's conduction edge, with the atoms at rest, counts O from ½O₂ and H from ½H₂, and has Kumagai and Oba's correction for a charge's images, as the mean over the cell's converged structures at that charge. The level is the Fermi level at which the lowest forms that were found at the two charges tie, wherever they lie in the cell. It's counted from that edge, so one in the gap is negative. D at the edge is for the Fermi level at the conduction edge, if the proton freely becomes the cell's lowest hydride or, where that was searched, its lowest hydroxyl beside two trapped electrons, which are assumed not to move. It counts H's own three modes in each. A hydride can in fact hop, which may raise it by several decades where the (+1/−1) level is in the gap, while a lower form at −1 would lower it. In, Ga and Zn count as bonded to O within 2.65, 2.35 and 2.5 Å, and to H within 2.45, 2.2 and 2.25. A bond to O is broken or made if it passes that by 0.15 Å on both sides.", "film's_making": "The film is modelled by 6 cubic, periodic and stoichiometric cells of 168 atoms, with no surface and no hydrogen of their own. A learned potential cooled each from a melt, at 10 K/ps from 1,900 to 700 K, at no pressure. 2 more of this film's cells were dropped for beginning to crystallise. r²SCAN relaxed the cells to zero pressure, though a cube keeps a shear stress of about 1 GPa, and aged them: it put a vacancy (neutral, and +2) or a proton at each O, or a hydride beside each metal atom, relaxed, undid that and relaxed again, and kept any form that was over 0.04 eV lower with no O–O or metal–metal bond. A wider search can still find lower ones. A sputtered or ALD film isn't made so, and its structure may differ.", "known_errors": "In six cells of different compositions, r²SCAN's search went on with more starts at every O and about 70% more hops, but within its limits on which minima it pairs. That moved the barrier by at most 0.04 eV (3%), and D at 300 °C by at most 0.4 of a decade. An anneal by a learned potential, of 32 ps at up to 900 K, then led to a deeper site in two, by 0.12 and 0.18 eV (9 and 15% of the barrier, and about a decade in D), or in all six, by up to 0.5, if changes that span the cell count. In 14 cells the lowest site and the two weightiest saddles were converged again in a cell eight times as large, in r²SCAN at the lower cutoff and with no new search. The heights of 27 saddles moved by 0.12 eV (root mean square; 9% of the mean barrier), and by up to 0.3, while 1 didn't converge. None of those cells was of lowered density. Some of a site's depth in a hybrid may be a gain of the film's that r²SCAN lacks. The remaining tests were of single hops in such films. At the full cutoff and with opposite finite differences, 12 hops' r²SCAN prefactors moved by 0.08 of a decade (root mean square; 20%), but the harmonic approximation itself wasn't tested. At the same structures, 31 r²SCAN barriers differed in VASP by 0.05 eV (root mean square; 6%). Against the RPA at the same structures, 36 barriers of defects with H were on average 12% lower in r²SCAN, and 7 to 8% in HSE06 and DD-PBE0, while HISS's scattered by 12%. For 24 of bare vacancies, the root mean square difference was 5% in HSE06 and DD-PBE0, 10% in r²SCAN and 14% in HISS.", "lab_check": "For H⁺ in crystalline In₂O₃, HSE06's diffusivity at 450 °C was 6 times the measured one, within our bar of 30 times, but its activation energy was 44% (0.21 eV) too high, which misses our bar of 25%. In amorphous InGaZnO₄, HSE06's diffusivity (a geometric mean of eight cells) was off from four measured ones by a factor of 12 (from the logarithms' root mean square), within the bar of 30, being about 12 times too low at 100 °C and 19 times too high at 400. Its activation energy was 54% (0.44 eV) over the slope through those four, which misses the bar of 25%, and the other methods' were 46 to 68% over. The search was widened after the first comparison, in which HSE06 had a factor of 14 and 61%. The four are from one study, by way of a later paper's figure, of films rich in H whose ratio we took to be 1:1:1, and don't lie on one line: deuterium's slope up to 200 °C is 0.89 eV, and H's from 300 °C is 1.29. In crystalline ZnO, where we set no bar as measured slopes disagree, HSE06's diffusivity at 300 °C was about 85 times two measured ones, which traps may lower. Models of films' anneals and transistors' drift that were built on like calculations have missed their tests against measurements.", "cell": {"name": "cell 6", "atoms": "In40 Ga8 Zn24 O96", "side_Å": 12.89, "film's_density_g/cm³": 6.31, "defects_per_cm³": "5e+20"}, "search": "432 relaxations and 396 tried hops (36 of them in the last stage) gave 385 minima and 304 saddles that were kept. Of those, 8 sites and 19 tops were converged at 540 eV and kept, which in r²SCAN at 300 °C have 92% of the defect's time and 70% of the resistance. The main ones are given.", "lowest_sites": [{"site": "O 101 (InGaZn2)", "hydrogen": [{"nearest_O_Å": 1.035, "next_O_Å": 1.49, "between_those_O_Å": 2.5, "nearest_O's_metals": "Ga at 1.88 Å (4 O), Zn at 2.01 Å (5 O), In at 2.49 Å (6 O)", "Bader_charge_e": 0.63}], "film's_change": {"furthest_move": "Zn by 0.81 Å", "move_over_0.5_Å": "1 Zn", "bonds_broken": "1 Zn–O", "bonds_made": "1 Zn–O"}, "over_the_lowest_eV": {"r²SCAN": 0.0, "HSE06": 0.12, "DD-PBE0": 0.12, "HISS": 0.24, "HSE06, relaxed": 0.12}, "share_of_the_defect's_time_in_r²SCAN": {"100 °C": "41%", "400 °C": "20%"}}, {"site": "O 166 (InZn3)", "hydrogen": [{"nearest_O_Å": 1.048, "next_O_Å": 1.45, "between_those_O_Å": 2.48, "nearest_O's_metals": "Zn at 1.99 Å (4 O), Zn at 2.02 Å (4 O), Zn at 2.04 Å (4 O)", "Bader_charge_e": 0.63}], "film's_change": {"furthest_move": "Zn by 0.86 Å", "move_over_0.5_Å": "1 Zn", "bonds_broken": "1 Zn–O", "bonds_made": "1 Zn–O"}, "over_the_lowest_eV": {"r²SCAN": 0.01, "HSE06": 0.11, "DD-PBE0": 0.11, "HISS": 0.26, "HSE06, relaxed": 0.12}, "share_of_the_defect's_time_in_r²SCAN": {"100 °C": "28%", "400 °C": "14%"}}, {"site": "O 153 (In2Zn2)", "hydrogen": [{"nearest_O_Å": 1.008, "next_O_Å": 1.6, "between_those_O_Å": 2.59, "nearest_O's_metals": "Zn at 1.98 Å (5 O), Zn at 2.13 Å (5 O), In at 2.22 Å (5 O)", "Bader_charge_e": 0.62}], "film's_change": {"furthest_move": "O by 1.88 Å", "move_over_0.5_Å": "5 O, 2 In and 1 Zn", "bonds_broken": "3 In–O and 3 Zn–O", "bonds_made": "3 In–O, 1 Ga–O and 2 Zn–O"}, "over_the_lowest_eV": {"r²SCAN": 0.01, "HSE06": 0.0, "DD-PBE0": 0.0, "HISS": 0.0, "HSE06, relaxed": 0.0}, "share_of_the_defect's_time_in_r²SCAN": {"100 °C": "3%", "400 °C": "3%"}}], "lowest_way_across_in_r²SCAN": {"steps": 32, "sites": "O 128 (InGa2), O 113 (In3Ga), O 138 (In3Ga), O 92 (In4), O 98 (In3), O 166 (InZn3), O 101 (InGaZn2), O 141 (In2Zn2), O 145 (In3), O 96 (GaZn2), O 120 (In2Zn), O 123 (In2Zn2), O 133 (In3Zn), O 83 (In3), O 125 (In4), O 128 (InGa2)"}, "limiting_steps": [{"step": "the proton turns on its O", "top": "a saddle", "sites": ["In3Zn"], "H_moves_Å": 1.76, "film's_change": {"furthest_move": "O by 0.74 Å", "move_over_0.5_Å": "1 O", "bonds_broken": "2 In–O", "bonds_made": "1 In–O"}, "hydrogen": [{"nearest_O_Å": 0.978, "next_O_Å": 1.99, "between_those_O_Å": 2.76, "nearest_O's_metals": "Zn at 1.97 Å (4 O), In at 2.21 Å (5 O)", "Bader_charge_e": 0.57}], "atoms_within_3.5_Å_of_the_moving_H_xyz": "H 0.00 0.00 0.00; O 0.08 -0.73 0.65; O 0.03 0.09 -1.99; In -0.19 -1.99 -1.15; Zn 1.90 -0.65 1.39; In -1.64 1.57 1.23; Zn 0.71 2.25 -1.28; O -1.21 2.40 -0.61; O -2.82 0.07 0.43; O 3.03 -1.07 -0.10; O -1.84 -2.86 0.01; In -1.53 1.41 -2.69; O -0.02 2.69 2.11", "imaginary_wavenumber_cm⁻¹": 90, "over_the_lowest_site_eV": {"r²SCAN": 1.22, "HSE06": 1.34, "DD-PBE0": 1.34, "HISS": 1.45, "HSE06, relaxed": 1.33}, "prefactor_from_r²SCAN's_lowest_site_THz": {"100 °C": 8.2, "200 °C": 10.0, "300 °C": 12.0, "400 °C": 14.0}, "share_of_the_network's_resistance_in_r²SCAN": {"100 °C": "31%", "400 °C": "9%"}}, {"step": "the proton turns on its O", "top": "a saddle", "sites": ["GaZn2"], "H_moves_Å": 2.18, "film's_change": {"furthest_move": "O by 0.88 Å", "move_over_0.5_Å": "1 O"}, "hydrogen": [{"nearest_O_Å": 0.966, "next_O_Å": 2.42, "between_those_O_Å": 3.38, "nearest_O's_metals": "Zn at 1.95 Å (4 O), Zn at 1.98 Å (4 O)", "Bader_charge_e": 0.55}], "atoms_within_3.5_Å_of_the_moving_H_xyz": "H 0.00 0.00 0.00; O -0.41 -0.20 0.85; Zn -0.17 1.62 1.59; Ga -0.23 -0.58 -2.21; O 1.31 0.46 -1.98; Zn 0.18 -2.00 1.36; O -1.77 0.36 -1.86; O 2.64 0.42 0.98; O 0.29 -2.30 -1.83; Zn 2.70 1.49 -0.64; O 0.33 3.22 0.77; In -3.02 -0.01 1.53; O -2.17 1.93 1.83", "imaginary_wavenumber_cm⁻¹": 260, "over_the_lowest_site_eV": {"r²SCAN": 1.21, "HSE06": 1.32, "DD-PBE0": 1.31, "HISS": 1.37, "HSE06, relaxed": 1.32}, "prefactor_from_r²SCAN's_lowest_site_THz": {"100 °C": 2.9, "200 °C": 4.0, "300 °C": 5.1, "400 °C": 6.0}, "share_of_the_network's_resistance_in_r²SCAN": {"100 °C": "14%", "400 °C": "12%"}}, {"step": "the proton moves to another O, with its O–H bond whole at the top", "top": "a saddle", "sites": ["In4", "InGa2"], "H_moves_Å": 0.92, "film's_change": {"furthest_move": "O by 1.20 Å", "move_over_0.5_Å": "2 O", "bonds_broken": "1 In–O and 2 Ga–O", "bonds_made": "3 In–O and 1 Zn–O"}, "hydrogen": [{"nearest_O_Å": 1.014, "next_O_Å": 1.68, "between_those_O_Å": 2.67, "nearest_O's_metals": "Ga at 2.02 Å (5 O), Ga at 2.10 Å (6 O), In at 2.17 Å (5 O)", "Bader_charge_e": 0.6}], "atoms_within_3.5_Å_of_the_moving_H_xyz": "H 0.00 0.00 0.00; O -0.81 -0.45 0.41; O 1.28 0.41 -1.01; O 0.81 1.11 1.83; In 0.31 -2.28 0.72; Ga -2.28 0.77 -0.24; In 0.00 -0.18 -2.47; Ga -0.95 0.13 2.43; In 2.60 0.50 0.63; O 0.63 -2.33 -1.36; O -2.15 -0.19 -1.85; In -0.24 2.76 0.79; O -1.87 1.56 1.62; O 2.31 -1.84 0.95; O 0.09 -1.49 2.81; O -1.93 2.51 -0.77; O 0.71 3.24 -1.00", "imaginary_wavenumber_cm⁻¹": 111, "over_the_lowest_site_eV": {"r²SCAN": 1.31, "HSE06": 1.51, "DD-PBE0": 1.51, "HISS": 1.72, "HSE06, relaxed": 1.51}, "prefactor_from_r²SCAN's_lowest_site_THz": {"100 °C": 75.0, "200 °C": 81.0, "300 °C": 86.0, "400 °C": 91.0}, "share_of_the_network's_resistance_in_r²SCAN": {"100 °C": "14%", "400 °C": "6%"}, "sets_the_barrier_in": ["r²SCAN", "HSE06", "DD-PBE0", "HSE06, relaxed"]}, {"step": "the proton turns on its O", "top": "a saddle", "sites": ["In3"], "H_moves_Å": 1.68, "film's_change": {"furthest_move": "O by 0.41 Å", "bonds_broken": "2 Zn–O"}, "hydrogen": [{"nearest_O_Å": 0.99, "next_O_Å": 1.77, "between_those_O_Å": 2.67, "nearest_O's_metals": "In at 2.15 Å (5 O), In at 2.28 Å (6 O), In at 2.43 Å (6 O)", "Bader_charge_e": 0.58}], "atoms_within_3.5_Å_of_the_moving_H_xyz": "H 0.00 0.00 0.00; O -0.16 -0.94 -0.26; O 1.12 1.29 0.47; In 1.27 -0.61 1.68; In -0.21 -0.22 -2.29; O -0.72 1.76 -2.00; In -0.34 2.77 -0.16; O 1.89 0.02 -2.24; O -0.60 -1.60 2.43; Zn 2.60 1.52 -0.87; O 2.74 -1.64 0.62; O -3.21 -0.39 0.35; In -0.47 -3.11 -0.89; O -1.77 -1.90 -2.26", "imaginary_wavenumber_cm⁻¹": 361, "over_the_lowest_site_eV": {"r²SCAN": 1.41, "HSE06": 1.56, "DD-PBE0": 1.56, "HISS": 1.68, "HSE06, relaxed": 1.57}, "prefactor_from_r²SCAN's_lowest_site_THz": {"100 °C": 56.0, "200 °C": 63.0, "300 °C": 69.0, "400 °C": 75.0}, "share_of_the_network's_resistance_in_r²SCAN": {"100 °C": "1%", "400 °C": "4%"}, "sets_the_barrier_in": ["HISS"]}], "long-range_barrier_eV": {"r²SCAN": 1.31, "HSE06": 1.51, "DD-PBE0": 1.51, "HISS": 1.68, "HSE06, relaxed": 1.51}, "its_range_across_methods": {"eV": 0.37, "percent_of_their_mean": 25}, "that_barrier_plus_the_lowest_site's_formation_energy_eV": {"r²SCAN": -0.2, "HSE06": 0.0, "DD-PBE0": 0.32, "HISS": 0.38, "HSE06, relaxed": 0.03}, "level_(+1/−1)_between_the_lowest_forms,_with_H⁻_alone_at_−1,_from_the_conduction_edge_eV": {"r²SCAN": 1.29, "HSE06": 1.27, "DD-PBE0": 0.95, "HISS": 0.97, "HSE06, relaxed": 1.22}, "that_level_with_the_lower_of_H⁻_and_a_hydroxyl_beside_two_trapped_electrons_eV": {"r²SCAN": 1.01, "HSE06": 0.92, "DD-PBE0": 0.6, "HISS": 0.63, "HSE06, relaxed": 0.89}, "methods_agree_on_that_one's_sign": true, "note_on_it": "In r²SCAN it rests on a shallow trap, whose electrons the band may take in a larger cell.", "diffusivity": {"100 °C": {"log10_of_D_in_cm²/s": {"r²SCAN": -17.8, "HSE06": -18.8, "DD-PBE0": -18.9, "HISS": -21.2, "HSE06, relaxed": -18.7}, "range_in_decades": 3.3, "log10_of_D_at_the_edge": "the same", "proton's_over_deuteron's_in_r²SCAN": 1.2}, "200 °C": {"log10_of_D_in_cm²/s": {"r²SCAN": -14.3, "HSE06": -15.0, "DD-PBE0": -15.0, "HISS": -16.6, "HSE06, relaxed": -14.9}, "range_in_decades": 2.3, "log10_of_D_at_the_edge": "the same", "proton's_over_deuteron's_in_r²SCAN": 1.3}, "300 °C": {"log10_of_D_in_cm²/s": {"r²SCAN": -12.0, "HSE06": -12.5, "DD-PBE0": -12.6, "HISS": -13.6, "HSE06, relaxed": -12.5}, "range_in_decades": 1.6, "log10_of_D_at_the_edge": "the same", "proton's_over_deuteron's_in_r²SCAN": 1.3}, "400 °C": {"log10_of_D_in_cm²/s": {"r²SCAN": -10.4, "HSE06": -10.8, "DD-PBE0": -10.9, "HISS": -11.6, "HSE06, relaxed": -10.8}, "range_in_decades": 1.2, "log10_of_D_at_the_edge": "the same", "proton's_over_deuteron's_in_r²SCAN": 1.3}}, "Arrhenius_fit_of_D": {"activation_energy_eV": {"r²SCAN": 1.23, "HSE06": 1.33, "DD-PBE0": 1.33, "HISS": 1.59, "HSE06, relaxed": 1.31}, "log10_of_D0_in_cm²/s": {"r²SCAN": -1.2, "HSE06": -0.8, "DD-PBE0": -0.9, "HISS": 0.3, "HSE06, relaxed": -0.9}}, "notes": ["The defect was undone at 78 minima of charge +1, and the film gained under 0.05 eV at each.", "At 1 of these sites and saddles the modes failed, or didn't suit a minimum or a saddle, so the others' stand in.", "The last stage ended with some hops still worth trying."], "run_times": ["rough r²SCAN relaxations of a search, in our DFT code, 70 runs (168 atoms): 49 to 211 s each on 4 vCPUs (AMD EPYC, Intel Xeon).", "rough r²SCAN searches for saddles, from guesses or nudged elastic bands, with their descents, in our DFT code, 120 runs (169 atoms): 691 to 3,294 s each on 4 vCPUs (AMD EPYC).", "rough r²SCAN searches for saddles, from guesses or nudged elastic bands, with their descents, in our DFT code, 36 runs (169 atoms): 46 to 954 s each on 8 vCPUs (AMD EPYC, Intel Xeon).", "rough r²SCAN relaxations of a search, in our DFT code, 14 runs (168 atoms): 30 to 195 s each on 8 vCPUs (Intel Xeon).", "r²SCAN relaxation and single point, in our DFT code, 7 runs (169 atoms): 17 to 21 s each on one H200.", "single points in HSE06, DD-PBE0, HISS, with the search for lower states, in our DFT code, 18 runs (169 atoms): 39 to 66 s each on one H200.", "HSE06 relaxation and single point, in our DFT code, 7 runs (169 atoms): 21 to 35 s each on one H200.", "the whole cell's rough r²SCAN force constants, by finite differences, in our DFT code, 18 runs (169 atoms): 143 to 202 s each on one H200.", "r²SCAN saddle search and single point, in our DFT code, 11 runs (169 atoms): 17 to 21 s each on one H200.", "HSE06 saddle search and single point, in our DFT code, 11 runs (169 atoms): 32 to 83 s each on one H200.", "the molecule H₂ in each method, in our DFT code (2 atoms): 44 s on one H200.", "r²SCAN relaxation and single point, in our DFT code (169 atoms): 604 s on 8 vCPUs (Intel Xeon).", "single points in HSE06, DD-PBE0, HISS, with the search for lower states, in our DFT code, 9 runs (169 atoms): 42 to 46 s each on one H100.", "HSE06 relaxation and single point, in our DFT code (169 atoms): 27 s on one H100.", "the whole cell's rough r²SCAN force constants, by finite differences, in our DFT code, 9 runs (169 atoms): 146 to 191 s each on one H100.", "r²SCAN saddle search and single point, in our DFT code, 8 runs (169 atoms): 184 to 723 s each on 8 vCPUs (AMD EPYC, Intel Xeon).", "HSE06 saddle search and single point, in our DFT code, 8 runs (169 atoms): 31 to 41 s each on one H100."]}